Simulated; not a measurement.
{"formula": "Ni2ZrSn", "space_group": "Fm-3m", "property": "relaxed structure and ground state", "method": {"name": "BLYP", "program": "dft", "in_general": "The crystal is relaxed with density functional theory in a plane-wave PAW code, using BLYP, a GGA functional, with spin. DFT starts from a learned potential's guess (PET-MAD or PET-OMat) where that lies near the starting structure, and from the starting structure too where the guess goes far. A few collinear magnetic orders are tried wherever a moment survives, and the relaxation keeps the starting symmetry unless such an order lowers it. All this is at 0 K, for perfectly ordered crystals, without zero-point energy, spin–orbit coupling, a Hubbard U or long-range dispersion forces."}, "values": {"volume_Å3_per_atom": 16.49, "density_g_per_cm3": 8.24, "formation_energy_eV_per_atom": -0.387, "band_gap_eV": 0.0, "magnetic_order": "none"}, "structure": {"cell": {"a": 6.414}, "sites": [["Ni", "8c", 0.25, 0.25, 0.25], ["Zr", "4a", 0, 0, 0], ["Sn", "4b", 0.5, 0.5, 0.5]], "relaxed_in": "BLYP", "starting_structure": "a measured one from the Crystallography Open Database", "before_relaxation": {"space_group": "Fm-3m", "cell": {"a": 6.276}, "sites": [["Ni", "8c", 0.25, 0.25, 0.25], ["Zr", "4a", 0, 0, 0], ["Sn", "4b", 0.5, 0.5, 0.5]]}}, "measured": ["Measured at an unlisted temperature: a = 6.276 Å (Journal of Magnetism and Magnetic Materials 30, 374, 1983; COD 1539558). The relaxed volume is 6.7% larger."], "notes_on_the_results": {"notes": ["Relaxed Ni₂ZrSn: space group Fm-3m, 4 atoms in the primitive cell, 16.49 Å³ per atom, 8.24 g/cm³", "Neighbours: Ni has 4 Zr at 2.78 Å, 4 Sn at 2.78 Å and 6 Ni at 3.21 Å. Zr has 8 Ni at 2.78 Å and 6 Sn at 3.21 Å. Sn has 8 Ni at 2.78 Å and 6 Zr at 3.21 Å.", "Formation energy: −0.387 eV per atom, from ferromagnetic fcc Ni (space group Fm-3m), hcp Zr (space group P6_3/mmc) and grey Sn (space group Fd-3m).", "Magnetism: no moments. No lower state came from starting with parallel spins.", "Band gap (BLYP): none, so it is a metal. The density of states at the Fermi level, averaged over about 0.1 eV, is 0.57 per eV per atom."]}, "run_times": {"this_calculation": ["BLYP single point, 4 runs (4 atoms): from 2 s (8×8×8 k-mesh, light settings) to 3 s (8×8×8 k-mesh, spin-polarised, light settings) on 4 vCPUs (AMD EPYC), summing to 11 s.", "BLYP relaxation, 2 runs (4 atoms): 4 s (9×9×9 k-mesh, 5 steps) and 5 s (15×15×15 k-mesh, 4 steps) on 4 vCPUs (AMD EPYC).", "BLYP single point with band energies (4 atoms, 9×9×9 k-mesh, bands at 132 k-points): 4 s on 4 vCPUs (AMD EPYC).", "Together these used 96 vCPU-seconds."]}}